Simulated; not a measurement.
{"formula": "LiH2Cl", "space_group": "Amm2", "property": "spin–orbit splittings at the band edges", "method": {"name": "r²SCAN with spin–orbit coupling", "program": "dft", "known_error": "In our tests on 11 semiconductors with no atom heavier than tellurium, r²SCAN's split-off energies were typically 5% under the measured ones (in Carrier and Wei, arXiv:cond-mat/0403409), while its gaps are usually too narrow, and its spin splittings have had only one test against measurement (Sakano et al., arXiv:1205.3005)."}, "notes": ["The bands, and so the gap, were made self-consistent with spin–orbit coupling, with no atom moved.", "Coordinates of k are in the reciprocal axes of the conventional cell.", "The remaining notes are on the crystal's structure and ground state.", "The gap in r²SCAN+rVV10 is typically 20 to 30% too narrow, by our tests."], "structure": {"cell": {"a": 4.955, "b": 4.033, "c": 6.729}, "sites": [["Li", "2a", 0, 0, 0], ["H", "4e", 0.5, 0.0927, 0.0257], ["Cl", "2a", 0, 0, 0.6605]], "relaxed_in": "r²SCAN+rVV10", "starting_structure": "a calculated one from the Alexandria database"}, "values": {"r²SCAN_gap_without_the_coupling_eV": 6.97, "r²SCAN_gap_with_the_coupling_eV": 6.97, "valence_top_at": "near k = (0, 0.31, 1)", "conduction_bottom_at": "zone-boundary point k = (0, 0.5, 0.5)", "valence_spin_splitting_meV": 2, "conduction_spin_splitting_meV": 0, "conduction_spin_splitting_coefficient_α_eV_Å": "under 0.05"}, "ground_state": {"method": "r²SCAN+rVV10", "program": "dft", "energy_above_hull_meV_per_atom": 74, "magnetic_order": "none"}, "notes_on_the_results": {"notes": ["Without the coupling, neither edge is a threefold level that lies clear of the other bands, so no split-off energy is given.", "Spins at the valence edge: the band's two branches lie 2.0 meV apart. The edge is a valley away from the k-points at which time reversal makes them meet, so it has no linear coefficient.", "Spins at the conduction edge: the band's two branches lie within 1 meV of each other. Near the zone-boundary point k = (0, 0.5, 0.5) they have no splitting that is linear in k, or one with a coefficient under 0.05 eV Å. The fit gives about 0.012, which is too small to be resolved here.", "The remaining notes are on the crystal's structure and ground state.", "The crystal's relaxation began in space group Pm with 4 atoms in the primitive cell, and ended within 0.03 Å of the higher symmetry of space group Amm2."]}, "run_times": {"this_property": ["r²SCAN single point, 2 runs (4 atoms): 4 s (144 k-points) and 13 s (576 k-points) on 4 vCPUs (Intel Xeon).", "r²SCAN single point with band energies, 3 runs (4 atoms, 144 k-points): from 7 s (bands at 44 k-points) to 9 s (bands at 50 k-points) on 4 vCPUs (Intel Xeon), summing to 24 s.", "r²SCAN+SOC single point with band energies (4 atoms, 144 k-points, with a search for the band edges over many further k-points): 8 s on 16 vCPUs (Intel Xeon).", "Together these used 4.9 vCPU-minutes."]}}